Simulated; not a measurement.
{"formula": "Sr2CaAgN", "space_group": "P4/mmm", "property": "Bader charges", "method": {"name": "r²SCAN+rVV10, with Bader's analysis of the density", "program": "our DFT code", "known_error": "In our tests on over 100 crystals, our DFT code's and VASP's mean charges of an element differed by 0.01 e in the median, and by about 0.3 e at most, in perchlorates, where our DFT code's match a calculation with all the electrons."}, "notes": ["A Bader charge is not an oxidation state: in a salt it's usually smaller, and in an alloy it also counts how the atoms share the space.", "Our own script averages the atoms' charges, and gives any maximum of the density on a bond between two like atoms of a non-metal or metalloid to those atoms.", "Electrons between the atoms, as in an electride, count as an atom's unless the density has a maximum there."], "structure": {"cell": {"a": 5.227, "c": 4.808}, "sites": [["Sr", "2e", 0, 0.5, 0.5], ["Ca", "1a", 0, 0, 0], ["Ag", "1c", 0.5, 0.5, 0], ["N", "1b", 0, 0, 0.5]], "relaxed_in": "r²SCAN+rVV10", "starting_structure": "a calculated one from the Alexandria database"}, "values": {"mean_charges_e": {"Sr": 1.28, "Ca": 1.31, "Ag": -1.82, "N": -2.05}, "mean_basin_volumes_Å3": {"Sr": 21.5, "Ca": 16.5, "Ag": 50.6, "N": 21.4}}, "ground_state": {"method": "r²SCAN+rVV10", "program": "our DFT code", "energy_above_hull_meV_per_atom": 88, "magnetic_order": "none"}, "run_times": {"this_property": ["Our DFT code, r²SCAN+rVV10 single point with Bader charges (5 atoms, 640 k-points): 16 s on 4 vCPUs (Intel Xeon)."]}}